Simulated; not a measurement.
{"material": "amorphous TeO₂", "defect": "S in place of O", "method": "These results are calculated by density functional theory, in the hybrid HSE06 unless a key names another functional. The film is modelled by 6 periodic cells, with no surface, which were chosen from 8 for a low energy and a wide gap. First the learned potential PET-MAD-S 1.6 quenched them from the melt at about 50 K/ps, with springs to keep hot anions from pairing. r²SCAN then aged each by keeping whichever of over 100 local disturbances lowered it, and r²SCAN+rVV10 relaxed it to zero stress. Plain r²SCAN then relaxed its atoms once more. Each site is a random O atom of a cell. The film only relaxes about the defect, and isn't melted or annealed with it, so an impurity that was there during growth may be bonded otherwise. Our plane-wave PAW DFT code relaxed each charge at fixed volume and spin, first in r²SCAN (500 eV) from distorted starts and from the neighbouring charges' structures, and then in HSE06 (450 eV) from the best of those, at Γ. Spin–orbit coupling and zero-point motion are left out. Charged cells have Kumagai and Oba's correction, and vertical levels that of Gake et al., both in our own code, with the film's dielectric constants from perturbation theory in r²SCAN, at Γ in one to three of its cells.", "known_error": "In our tests, mostly on vacancies, H and main-group guests in oxides and nitrides, a site's thermodynamic level in HSE06 moved by 0.05 eV in VASP at the same structures (root mean square), by 0.2 in a cell four times as large, and by 0.2 with 60% more starts, which moved a mean of six sites by 0.1. Most hardly moved, and a few by 1 eV or more. Those starts moved HSE06's vertical levels by 0.4 eV, and formation energies in both HSE06 and r²SCAN by 0.2, apart from two sites in Si₃N₄. Where we compared them, HSE06's gaps of such cells lay from about 1.5 eV under measured ones (SiO₂ and AlN) to about 1 over (Nb₂O₅), so whether a level near an edge is in a real film's gap isn't settled.", "check_against_measurements": "In HSE06, eleven vertical levels in amorphous oxides were 0.9 eV from measured absorption, photoemission and detrapping energies (root mean square), which misses our bar of 0.6, though an absorption also has the attraction that these leave out. The error in a change was 1.2 eV, against 2.1 for predicting none. HSE06's thermodynamic levels in two silicate glasses failed against redox potentials in melts: under 80% of pairs were in order, and changes were worse than predicting none. A melt compensates each charge and these cells don't, and the errors follow the defect's charge, by about 1 eV for each unit.", "definitions": "A level is the Fermi level at which two relaxed charges are equal in energy, whatever barrier lies between them. A vertical level keeps the atoms of its first charge, and has no attraction between electron and hole. Each method's edges are its own highest filled and lowest empty levels of the same cell with nothing added. They can be tail states, and they and the film's own traps can lie on the miscoordinated atoms that a fast quench leaves. U is the level at which a charge gains an electron less that at which it loses one. It is given only at sites where every carrier is on or beside the defect, so its mean needn't be the difference of the mean levels. A carrier counts as spread if under about half of it lies in a sphere of 15 atoms' volume. So small a cell can't hold a shallow, hydrogen-like state. A state with no unpaired electron is spin-restricted. Each method has its own state of each charge, which is the lowest that it found, except that one with a spread carrier has to be 0.7 eV lower to count, and one with a carrier trapped elsewhere 0.5 eV. Charges that weren't tried can be lower, as the film itself can trap further carriers. A bond is any contact within 0.45 Å of the covalent radii's sum that no third atom bridges at over 80°. Formation energies have the Fermi level at the method's own valence edge, and exchange atoms with orthorhombic S₈ and O₂ molecules. They leave out what the glass itself gained, where undoing the defect shows a gain. An atom's spin or share is that in its Voronoi cell.", "charges_tried": ["+2", "+1", "0", "−1"], "site": "6 of 6", "place_angstrom": [7.14, 11.31, 1.65], "bonds_of_the_O_that_was_there_in_r2scan": "Te at 1.92, Te at 2.11 Å", "the_host_cells_atoms_by_number_of_bonds_in_r2scan": {"O": {"1": 6, "2": 59, "3": 3}, "Te": {"3": 7, "4": 23, "5": 4}}, "structure_before_relaxing_made_from_the_r2scan_host": {"lattice_angstrom": [[11.893, 0.335, 0.009], [0.335, 11.0, 0.235], [0.012, 0.231, 12.333]], "positions_angstrom": {"O1": [7.55, 8.55, 1.08], "O2": [6.77, 0.76, 7.57], "O3": [0.49, 6.57, 5.17], "O4": [11.77, 10.83, 11.58], "O5": [11.79, 1.25, 8.59], "O6": [9.92, 4.62, 5.18], "O7": [5.36, 3.52, 10.26], "O8": [9.12, 1.61, 8.93], "O9": [6.45, 7.18, 3.12], "O10": [2.31, 1.28, 10.06], "O11": [8.0, 2.45, 2.32], "O12": [5.99, 5.73, 5.47], "O13": [1.18, 7.8, 7.3], "O14": [2.62, 2.95, 5.1], "O15": [5.87, 5.89, 0.74], "O16": [2.37, 4.57, 7.22], "O17": [4.67, 8.47, 11.64], "O18": [0.33, 5.23, 8.66], "O19": [9.49, 1.94, 4.45], "O20": [5.15, 10.5, 9.87], "O21": [4.75, 3.03, 7.01], "O22": [12.02, 5.08, 3.08], "O23": [9.6, 10.71, 3.03], "O24": [7.17, 8.66, 9.95], "O25": [8.67, 8.79, 7.75], "O26": [10.53, 3.58, 7.85], "O27": [7.69, 4.19, 4.2], "O28": [2.49, 6.7, 11.8], "O29": [4.27, 6.38, 3.49], "O30": [3.87, 4.59, 1.78], "O31": [3.88, 9.08, 4.12], "O32": [2.95, 2.08, 1.41], "O33": [7.34, 9.42, 3.81], "O34": [8.97, 10.5, 5.77], "O35": [11.97, 7.04, 1.03], "O36": [1.68, 7.37, 3.15], "O37": [3.4, 7.02, 5.8], "O38": [10.39, 8.61, 10.47], "O39": [5.71, 2.93, 1.18], "O40": [11.02, 10.19, 7.47], "O41": [11.5, 9.58, 4.54], "O42": [5.98, 11.1, 5.32], "O43": [7.02, 6.63, 7.92], "O44": [2.05, 9.34, 12.25], "O45": [8.48, 6.97, 4.86], "O46": [4.93, 9.66, 1.68], "O47": [6.75, 1.27, 10.22], "O48": [10.68, 5.1, 12.23], "O49": [0.17, 1.71, 5.9], "O50": [1.97, 10.31, 7.0], "O51": [6.76, 5.85, 10.38], "O52": [2.38, 4.11, 10.01], "O53": [2.14, 0.41, 4.41], "O54": [8.4, 6.03, 1.86], "O55": [5.5, 9.28, 7.5], "O56": [9.94, 6.26, 7.27], "O57": [1.45, 4.14, 0.64], "O58": [4.45, 5.66, 8.64], "O59": [4.56, 1.49, 11.74], "O60": [11.83, 10.4, 1.81], "O61": [11.96, 3.03, 10.88], "O62": [12.06, 2.37, 2.12], "O63": [8.02, 4.12, -0.04], "O64": [9.77, 2.14, 0.13], "O65": [2.4, 10.34, 2.27], "O66": [8.94, 10.88, 11.44], "O67": [3.01, 8.86, 9.11], "Te68": [5.48, 11.16, 7.09], "Te69": [7.69, 6.2, 12.4], "Te70": [3.32, 7.79, 0.53], "Te71": [5.19, 7.44, 4.88], "Te72": [11.39, 11.17, 3.56], "Te73": [8.03, 11.14, 4.19], "Te74": [7.47, 2.13, 0.58], "Te75": [11.85, 6.94, 3.16], "Te76": [4.01, 3.16, 0.29], "Te77": [0.59, 5.75, 12.0], "Te78": [1.16, 2.48, 9.3], "Te79": [8.04, 5.36, 5.77], "Te80": [1.28, 10.76, 0.58], "Te81": [9.39, 3.54, 3.5], "Te82": [11.35, 5.13, 6.92], "Te83": [6.1, 4.81, 8.95], "Te84": [4.83, 1.62, 9.88], "Te85": [1.46, 3.27, 2.43], "Te86": [3.81, 4.18, 5.95], "Te87": [10.31, 9.65, 11.97], "Te88": [1.27, 9.33, 8.45], "Te89": [10.04, 9.01, 6.4], "Te90": [10.11, 3.62, 11.16], "Te91": [8.23, 7.83, 2.92], "Te92": [1.81, 8.01, 5.26], "Te93": [4.98, 8.68, 9.41], "Te94": [2.32, 5.6, 8.85], "Te95": [10.45, 1.68, 7.33], "Te96": [3.95, 10.72, 3.24], "Te97": [8.3, 7.42, 9.07], "Te98": [8.28, 11.15, 9.47], "Te99": [6.38, 9.96, 0.51], "Te100": [1.98, 1.24, 6.09], "Te101": [5.51, 5.2, 2.56], "S102": [7.14, 11.31, 1.65]}}, "gap_in_hse06_ev": 3.91, "gap_in_r2scan_ev": 3.09, "levels": [{"charges": "+2/+1", "above_valence_edge_in_hse06_ev": 2.47, "below_conduction_edge_in_hse06_ev": 1.44, "above_valence_edge_in_r2scan_ev": 1.71}, {"charges": "+1/0", "above_valence_edge_in_hse06_ev": 1.09, "below_conduction_edge_in_hse06_ev": 2.82, "above_valence_edge_in_r2scan_ev": 0.71}, {"charges": "0/−1", "above_valence_edge_in_hse06_ev": 3.31, "below_conduction_edge_in_hse06_ev": 0.6, "above_valence_edge_in_r2scan_ev": 2.34, "notes_on_hse06": ["Here the spin changes on the atoms beside the S, and hardly on the S itself."]}, {"charges": "+2/0", "above_valence_edge_in_hse06_ev": 1.78, "below_conduction_edge_in_hse06_ev": 2.13, "above_valence_edge_in_r2scan_ev": 1.21}], "vertical_levels": [{"from_charge": "+1", "to_charge": "+2", "above_valence_edge_in_hse06_ev": 0.12, "below_conduction_edge_in_hse06_ev": 3.79}, {"from_charge": "+1", "to_charge": "0", "above_valence_edge_in_hse06_ev": 2.2, "below_conduction_edge_in_hse06_ev": 1.71}, {"from_charge": "0", "to_charge": "+1", "above_valence_edge_in_hse06_ev": 0.12, "below_conduction_edge_in_hse06_ev": 3.79}, {"from_charge": "−1", "to_charge": "0", "above_valence_edge_in_hse06_ev": 0.88, "below_conduction_edge_in_hse06_ev": 3.03}], "u_by_charge_in_hse06_ev": {"+1": -1.38, "0": 2.22}, "states_in_hse06": [{"charge": "+2", "unpaired_electrons": 0, "carriers": "on or beside the defect", "lowest_of_the_charges_tried_at_fermi_levels": "below 1.78 eV", "formation_energy_in_r2scan_ev": -0.33, "correction_included_in_hse06_ev": 0.3, "bonds_of_the_added_S": "O at 1.65, Te at 2.63 Å", "new_bonds_between_anions": ["O9–S102 at 1.64 Å"], "other_minima": [{"uncorrected_energy_over_this_in_hse06_ev": 0.47, "unpaired_electrons": 0}], "unpaired_electrons_tried_in_either_method": [0, 2], "starts": {"HSE06": 2, "r²SCAN": 21}, "largest_force_ev_per_angstrom": 0.028, "relaxed_positions_of_atoms_that_moved_over_0.15_angstrom": {"O1": [6.92, 7.79, -0.1], "O2": [7.17, 2.11, 7.47], "O3": [2.09, 6.84, 4.6], "O4": [11.51, 10.29, 11.58], "O5": [12.59, 0.84, 9.11], "O6": [10.11, 4.39, 5.55], "O7": [5.19, 3.72, 10.3], "O8": [9.58, 1.83, 9.36], "O9": [7.29, 8.41, 2.6], "O10": [2.8, 1.76, 10.37], "O11": [8.41, 2.39, 2.25], "O12": [6.14, 5.9, 5.12], "O13": [1.31, 7.91, 6.99], "O14": [2.84, 3.01, 5.41], "O15": [5.79, 5.51, 0.67], "O16": [2.11, 4.79, 7.55], "O17": [4.44, 8.15, 11.08], "O18": [0.19, 5.9, 9.15], "O19": [9.81, 2.1, 4.54], "O20": [4.82, 10.45, 9.69], "O21": [4.72, 3.6, 7.3], "O22": [12.72, 5.0, 3.88], "O23": [10.09, 10.47, 3.44], "O24": [6.7, 8.77, 9.58], "O25": [8.47, 9.0, 7.75], "O26": [11.06, 4.02, 7.93], "O27": [7.78, 3.89, 4.39], "O28": [2.48, 6.4, 11.47], "O29": [4.83, 6.65, 3.02], "O30": [3.86, 4.31, 2.13], "O31": [4.13, 9.04, 3.64], "O32": [2.99, 1.75, 1.37], "O33": [8.52, 9.17, 5.09], "O34": [9.73, 11.01, 6.23], "O35": [10.72, 5.99, 2.07], "O36": [1.17, 6.76, 1.94], "O37": [4.16, 7.61, 5.85], "O38": [9.68, 8.48, 12.96], "O39": [5.79, 2.8, 1.4], "O40": [10.92, 9.83, 8.3], "O41": [12.36, 9.19, 4.13], "O42": [6.8, 11.07, 5.88], "O44": [1.88, 8.89, 12.08], "O45": [8.82, 6.53, 4.48], "O46": [4.4, 9.44, 0.83], "O47": [6.96, 1.42, 10.23], "O48": [10.59, 4.77, 12.21], "O49": [0.3, 2.3, 5.73], "O50": [0.88, 10.67, 6.75], "O51": [6.67, 6.0, 10.4], "O52": [2.11, 4.24, 10.15], "O53": [2.16, 0.57, 4.46], "O54": [8.01, 6.07, 1.94], "O55": [4.91, 11.86, 7.41], "O56": [9.73, 6.58, 7.71], "O57": [1.14, 4.13, 1.12], "O58": [4.35, 5.89, 8.81], "O59": [4.92, 1.56, 11.79], "O60": [11.76, 10.46, 1.62], "O61": [11.97, 2.79, 10.85], "O62": [11.46, 2.76, 2.61], "O63": [7.76, 3.77, -0.26], "O64": [9.59, 1.92, -0.22], "O65": [2.23, 10.23, 2.07], "O66": [8.93, 10.23, 10.77], "O67": [3.27, 9.75, 7.49], "Te68": [6.24, 12.83, 6.41], "Te69": [7.51, 6.17, 12.2], "Te70": [3.29, 7.45, 0.23], "Te71": [5.46, 7.75, 4.47], "Te72": [11.91, 10.88, 3.52], "Te73": [8.44, 10.99, 4.58], "Te75": [12.35, 6.89, 3.66], "Te76": [4.05, 2.93, 0.47], "Te77": [-0.04, 5.76, 12.88], "Te78": [1.36, 2.41, 9.4], "Te79": [7.91, 5.35, 5.62], "Te80": [1.23, 10.36, 0.26], "Te81": [9.52, 3.55, 3.37], "Te82": [11.43, 5.84, 7.44], "Te83": [5.94, 4.96, 8.96], "Te84": [4.91, 1.85, 9.94], "Te85": [1.26, 3.16, 2.78], "Te86": [3.47, 4.55, 6.26], "Te87": [9.82, 10.29, 12.46], "Te88": [0.91, 9.79, 8.44], "Te89": [9.97, 9.18, 6.59], "Te90": [10.14, 3.44, 10.87], "Te91": [9.06, 7.46, 2.63], "Te92": [2.36, 8.52, 5.58], "Te93": [5.04, 9.96, 7.88], "Te94": [2.28, 5.91, 9.39], "Te95": [10.43, 2.74, 6.42], "Te96": [4.11, 10.47, 2.37], "Te97": [8.16, 7.56, 8.99], "Te98": [8.58, 11.62, 9.32], "Te99": [5.92, 9.11, -1.07], "Te101": [5.58, 4.92, 2.51], "S102": [7.17, 10.05, 2.48]}}, {"charge": "+1", "unpaired_electrons": 1, "carriers": "on or beside the defect", "formation_energy_in_r2scan_ev": 1.39, "correction_included_in_hse06_ev": 0.17, "bonds_of_the_added_S": "Te at 2.43 Å", "atoms_with_most_spin": [{"atom": "S102", "spin": 0.38}, {"atom": "Te73", "spin": 0.22, "from_the_added_atom_angstrom": 2.4, "bonds": "O at 1.91, O at 2.01, O at 2.02, O at 2.04, S at 2.43 Å"}, {"atom": "O42", "spin": 0.13, "from_the_added_atom_angstrom": 3.4, "bonds": "Te at 1.96, Te at 2.02 Å"}], "other_minima": [{"uncorrected_energy_over_this_in_hse06_ev": 0.28, "unpaired_electrons": 1}], "unpaired_electrons_tried_in_either_method": [1], "starts": {"HSE06": 2, "r²SCAN": 24}, "largest_force_ev_per_angstrom": 0.041, "relaxed_positions_of_atoms_that_moved_over_0.15_angstrom": {"O1": [7.13, 7.96, 0.21], "O2": [7.19, 2.14, 7.25], "O3": [1.69, 6.73, 4.68], "O4": [11.75, 10.54, 11.42], "O5": [12.52, 1.0, 8.85], "O6": [10.05, 4.3, 5.53], "O7": [5.37, 3.71, 10.37], "O8": [9.54, 1.85, 9.26], "O9": [6.53, 7.6, 3.07], "O10": [2.73, 1.7, 10.36], "O11": [8.34, 2.35, 2.29], "O12": [6.07, 5.76, 5.33], "O13": [1.06, 7.96, 7.08], "O14": [2.72, 3.01, 5.34], "O15": [5.73, 5.69, 0.81], "O16": [2.23, 4.83, 7.53], "O17": [4.61, 8.18, 11.29], "O18": [0.27, 5.72, 9.12], "O19": [9.69, 2.03, 4.52], "O20": [4.87, 10.61, 9.78], "O21": [4.71, 3.52, 7.16], "O22": [12.54, 4.97, 3.77], "O23": [10.05, 10.49, 3.27], "O24": [6.72, 8.8, 9.79], "O25": [8.41, 8.95, 7.75], "O26": [11.01, 3.95, 7.87], "O27": [7.69, 3.85, 4.44], "O28": [2.6, 6.44, 11.5], "O30": [3.78, 4.27, 2.08], "O31": [4.1, 8.98, 3.77], "O32": [3.08, 1.62, 1.37], "O33": [8.35, 8.97, 4.73], "O34": [9.6, 10.79, 6.05], "O35": [10.82, 5.99, 1.92], "O36": [1.19, 6.81, 1.88], "O37": [3.77, 7.42, 6.02], "O38": [10.3, 8.18, 12.07], "O39": [5.77, 2.78, 1.41], "O40": [10.86, 9.89, 8.24], "O41": [12.2, 9.19, 4.12], "O42": [6.86, 11.08, 5.65], "O44": [2.03, 8.98, 12.05], "O45": [8.75, 6.47, 4.6], "O46": [4.55, 9.52, 1.0], "O47": [6.91, 1.34, 10.09], "O48": [10.51, 4.91, 12.01], "O49": [0.24, 2.23, 5.65], "O50": [0.85, 10.64, 6.68], "O51": [6.85, 6.02, 10.38], "O52": [2.28, 4.24, 10.16], "O54": [8.06, 5.86, 2.07], "O55": [4.97, 11.76, 7.3], "O56": [9.86, 6.63, 7.67], "O57": [1.06, 4.08, 0.97], "O58": [4.4, 5.89, 8.92], "O59": [4.94, 1.53, 11.72], "O60": [11.84, 10.42, 1.55], "O61": [11.95, 2.86, 10.79], "O62": [11.32, 2.74, 2.53], "O63": [7.74, 3.89, -0.04], "O64": [9.58, 1.99, -0.24], "O65": [2.28, 10.19, 2.13], "O66": [9.06, 10.26, 10.56], "O67": [3.14, 9.82, 7.72], "Te68": [6.21, 12.82, 6.26], "Te69": [7.61, 6.14, 12.52], "Te70": [3.31, 7.46, 0.32], "Te71": [5.26, 7.67, 4.71], "Te72": [11.89, 10.87, 3.44], "Te73": [8.42, 10.84, 4.4], "Te75": [12.08, 6.84, 3.43], "Te76": [4.06, 2.87, 0.45], "Te77": [-0.05, 5.81, 12.68], "Te78": [1.38, 2.48, 9.38], "Te79": [7.82, 5.23, 5.74], "Te80": [1.38, 10.44, 0.28], "Te82": [11.49, 5.77, 7.4], "Te83": [6.02, 4.99, 9.02], "Te84": [4.94, 1.85, 9.87], "Te85": [1.12, 3.18, 2.64], "Te86": [3.49, 4.52, 6.15], "Te87": [10.08, 9.98, 12.18], "Te88": [0.93, 9.85, 8.41], "Te89": [10.0, 9.05, 6.73], "Te90": [10.1, 3.44, 10.79], "Te91": [8.37, 7.62, 3.08], "Te92": [2.11, 8.36, 5.57], "Te93": [4.94, 9.95, 8.04], "Te94": [2.38, 5.9, 9.34], "Te95": [10.39, 2.66, 6.41], "Te96": [4.13, 10.5, 2.56], "Te97": [8.07, 7.57, 9.15], "Te98": [8.59, 11.59, 9.2], "Te99": [6.04, 9.16, -0.75], "Te101": [5.4, 5.02, 2.62], "S102": [7.18, 10.51, 2.34]}}, {"charge": "0", "unpaired_electrons": 0, "lowest_of_the_charges_tried_at_fermi_levels": "above 1.78 eV and below 3.31 eV", "formation_energy_in_r2scan_ev": 2.09, "bonds_of_the_added_S": "Te at 2.46, Te at 2.67 Å", "other_minima": [{"uncorrected_energy_over_this_in_hse06_ev": 0.24, "unpaired_electrons": 0}, {"uncorrected_energy_over_this_in_hse06_ev": 0.38, "unpaired_electrons": 0}], "unpaired_electrons_tried_in_either_method": [0], "starts": {"HSE06": 3, "r²SCAN": 20}, "largest_force_ev_per_angstrom": 0.023, "relaxed_positions_of_atoms_that_moved_over_0.15_angstrom": {"O1": [7.13, 7.93, 0.19], "O2": [7.09, 2.02, 7.22], "O3": [1.62, 6.79, 4.65], "O4": [11.71, 10.49, 11.47], "O5": [12.77, 0.86, 9.12], "O6": [10.07, 4.38, 5.55], "O7": [5.28, 3.77, 10.23], "O8": [9.67, 1.78, 9.24], "O9": [6.48, 7.39, 3.12], "O10": [2.87, 1.85, 10.39], "O11": [8.4, 2.4, 2.25], "O13": [1.01, 8.03, 7.05], "O14": [2.66, 3.05, 5.31], "O15": [5.7, 5.67, 0.81], "O16": [2.08, 4.87, 7.48], "O17": [4.61, 8.12, 11.28], "O18": [0.18, 5.83, 9.07], "O19": [9.75, 2.12, 4.48], "O20": [4.8, 10.53, 9.82], "O21": [4.53, 3.47, 7.24], "O22": [12.57, 5.01, 3.72], "O23": [9.94, 10.54, 3.24], "O24": [6.69, 8.77, 9.77], "O25": [8.4, 8.98, 7.79], "O26": [11.1, 3.92, 7.85], "O27": [7.72, 3.93, 4.38], "O28": [2.53, 6.48, 11.47], "O30": [3.85, 4.22, 2.14], "O31": [4.06, 8.94, 3.72], "O32": [3.13, 1.63, 1.36], "O33": [8.28, 9.07, 4.76], "O34": [9.57, 10.85, 6.1], "O35": [10.87, 5.92, 1.86], "O36": [1.18, 6.88, 1.83], "O37": [3.68, 7.45, 6.01], "O38": [10.29, 8.09, 12.04], "O39": [5.84, 2.73, 1.46], "O40": [10.85, 9.91, 8.3], "O41": [12.06, 9.28, 4.24], "O42": [6.6, 10.95, 5.64], "O43": [6.89, 6.81, 7.79], "O44": [2.03, 9.02, 12.04], "O45": [8.66, 6.58, 4.65], "O46": [4.5, 9.48, 0.95], "O47": [7.04, 1.45, 10.11], "O48": [10.52, 4.87, 11.96], "O49": [0.22, 2.22, 5.59], "O50": [0.82, 10.73, 6.81], "O51": [6.81, 6.0, 10.19], "O52": [2.15, 4.3, 10.12], "O54": [8.12, 5.84, 1.97], "O55": [4.84, 11.72, 7.39], "O56": [9.68, 6.43, 7.71], "O57": [1.14, 4.1, 0.92], "O58": [4.31, 5.93, 8.76], "O59": [5.06, 1.59, 11.73], "O60": [11.83, 10.38, 1.6], "O61": [11.98, 2.84, 10.77], "O62": [11.35, 2.77, 2.45], "O63": [7.69, 3.82, -0.18], "O64": [9.59, 1.97, -0.29], "O65": [2.29, 10.21, 2.13], "O66": [9.03, 10.25, 10.64], "O67": [3.08, 9.74, 7.76], "Te68": [6.08, 12.69, 6.28], "Te69": [7.59, 6.13, 12.53], "Te70": [3.28, 7.45, 0.3], "Te71": [5.19, 7.64, 4.74], "Te72": [11.75, 10.92, 3.47], "Te73": [8.28, 10.99, 4.38], "Te75": [12.04, 6.84, 3.34], "Te76": [4.14, 2.9, 0.51], "Te77": [-0.04, 5.77, 12.6], "Te78": [1.43, 2.44, 9.37], "Te79": [7.8, 5.3, 5.75], "Te80": [1.34, 10.45, 0.32], "Te81": [9.44, 3.61, 3.35], "Te82": [11.37, 5.77, 7.37], "Te83": [5.93, 5.01, 8.84], "Te84": [4.98, 1.89, 9.88], "Te85": [1.14, 3.2, 2.6], "Te86": [3.42, 4.53, 6.17], "Te87": [10.06, 9.89, 12.23], "Te88": [0.97, 9.8, 8.47], "Te89": [9.98, 9.16, 6.77], "Te90": [10.12, 3.4, 10.73], "Te91": [8.28, 7.88, 3.13], "Te92": [2.03, 8.43, 5.52], "Te93": [4.88, 9.89, 8.09], "Te94": [2.26, 5.93, 9.27], "Te95": [10.37, 2.69, 6.35], "Te96": [4.15, 10.45, 2.52], "Te97": [8.01, 7.5, 9.1], "Te98": [8.64, 11.58, 9.25], "Te99": [6.02, 9.13, -0.78], "Te101": [5.45, 5.08, 2.66], "S102": [7.18, 10.18, 2.33]}}, {"charge": "−1", "unpaired_electrons": 1, "carriers": "on or beside the defect", "lowest_of_the_charges_tried_at_fermi_levels": "above 3.31 eV", "formation_energy_in_r2scan_ev": 4.43, "correction_included_in_hse06_ev": -0.03, "bonds_of_the_added_S": "Te at 2.32, Te at 2.67, Te at 2.71 Å", "atoms_with_most_spin": [{"atom": "Te99", "spin": 0.59, "from_the_added_atom_angstrom": 2.3, "bonds": "O at 1.93, S at 2.32, O at 2.47 Å"}, {"atom": "O46", "spin": 0.1, "from_the_added_atom_angstrom": 3.0, "bonds": "Te at 1.93, Te at 2.14, Te at 2.40 Å"}], "other_minima": [{"uncorrected_energy_over_this_in_hse06_ev": -0.39, "unpaired_electrons": 1, "carriers": "some trapped elsewhere in the film"}, {"uncorrected_energy_over_this_in_hse06_ev": -0.26, "unpaired_electrons": 1, "carriers": "some trapped elsewhere in the film"}], "unpaired_electrons_tried_in_either_method": [1], "starts": {"HSE06": 4, "r²SCAN": 15}, "largest_force_ev_per_angstrom": 0.017, "relaxed_positions_of_atoms_that_moved_over_0.15_angstrom": {"O1": [8.06, 8.1, 1.16], "O2": [6.63, 0.8, 7.57], "O7": [5.39, 3.57, 10.07], "O9": [6.66, 7.06, 3.2], "O11": [8.04, 2.6, 2.24], "O14": [2.43, 2.95, 5.08], "O15": [6.17, 6.06, 0.77], "O17": [4.51, 8.42, 11.67], "O21": [4.65, 3.05, 6.83], "O25": [8.81, 8.73, 7.93], "O28": [2.34, 6.79, 11.77], "O29": [4.4, 6.43, 3.37], "O30": [3.96, 4.84, 1.53], "O32": [3.05, 2.27, 1.33], "O33": [7.52, 9.27, 3.96], "O34": [9.06, 10.42, 5.88], "O38": [10.56, 8.44, 10.68], "O39": [5.78, 3.23, 0.93], "O41": [11.62, 9.5, 4.39], "O44": [1.86, 9.31, 12.41], "O45": [8.49, 6.88, 5.07], "O46": [4.24, 9.82, 1.35], "O51": [6.9, 5.78, 10.15], "O53": [2.17, 0.36, 4.56], "O54": [8.67, 5.8, 2.04], "O56": [9.89, 6.11, 7.33], "O59": [4.53, 1.67, 11.64], "O60": [11.63, 10.63, 1.7], "O62": [12.19, 2.45, 2.1], "O64": [9.73, 2.2, -0.01], "O65": [2.03, 10.49, 2.45], "O66": [8.96, 10.79, 11.31], "Te69": [8.05, 6.42, 12.66], "Te70": [3.18, 7.8, 0.6], "Te74": [7.58, 2.38, 0.46], "Te76": [4.05, 3.31, 0.12], "Te77": [0.53, 5.89, 11.97], "Te83": [6.05, 4.88, 8.75], "Te85": [1.54, 3.4, 2.34], "Te86": [3.69, 4.18, 5.8], "Te89": [10.04, 8.92, 6.53], "Te91": [8.43, 7.73, 3.09], "Te96": [3.73, 10.73, 3.22], "Te97": [8.22, 7.25, 9.18], "Te99": [6.0, 9.72, 0.57], "Te101": [5.59, 5.22, 2.43], "S102": [6.68, 11.38, 2.04]}}]}